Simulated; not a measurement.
{"formula": "BaTe2F10", "space_group": "C2/c", "property": "band gap under pressure", "method": {"name": "r²SCAN+rVV10, from cells of slightly less and more volume with the shape and atoms relaxed, at 0 K", "program": "dft", "known_error": "In our tests of r²SCAN on nine mostly stiff crystals without moments, the gap's dE/d ln V was on average 1.0 eV from the measured one and its dE/dP 7 meV per GPa, though a soft crystal's error per GPa can be many times that."}, "notes": ["Its molecules, chains or layers are only weakly bound to one another, so the modulus, and any slope per GPa, is rough.", "The slopes leave out spin–orbit coupling, which can change them.", "The remaining notes are on the crystal's structure and ground state.", "The gap of a halide in r²SCAN+rVV10 is typically 25 to 35% too narrow, by our tests."], "structure": {"cell": {"a": 17.112, "b": 4.816, "c": 9.992, "beta": 111.54}, "sites": [["Ba", "4e", 0, 0.04, 0.25], ["Te", "8f", 0.1606, 0.452, 0.5642], ["F", "8f", 0.061, 0.2538, 0.555], ["F", "8f", 0.0737, 0.4389, 0.8695], ["F", "8f", 0.1094, 0.2747, 0.1522], ["F", "8f", 0.1676, 0.0968, 0.4625], ["F", "8f", 0.2024, 0.2612, 0.7485]], "relaxed_in": "r²SCAN+rVV10", "starting_structure": "a calculated one from the Materials Project"}, "values": {"gap_slope_with_pressure_meV_per_GPa": -63.9, "gap_slope_with_log_volume_eV": 2.17, "least_direct_gap_slope_with_log_volume_eV": 2.0, "hydrostatic_bulk_modulus_GPa": 34.0}, "ground_state": {"method": "r²SCAN+rVV10", "program": "dft", "energy_above_hull_meV_per_atom": 0, "band_gap_eV": 5.6, "band_gap_with_spin_orbit_eV": 5.5, "magnetic_order": "none"}, "notes_on_the_results": {"notes": ["With 2% less and more volume (steps of 0.02 in ln V), and the shape and atoms relaxed, the pressure changes by +0.73 and −0.63 GPa, which is a bulk modulus of 34.0 GPa. Each 1% of volume changes a by 0.31%, b by 0.19% and c by 0.52%, and the angles too.", "The r²SCAN+rVV10 gap changes by −44 meV when squeezed and by +42 meV when stretched, so dE/d ln V is 2.17 eV and dE/dP is −63.9 meV per GPa.", "The least direct gap changes by −41 meV when squeezed and by +39 meV when stretched, so its dE/d ln V is 2.00 eV and its dE/dP is −58.8 meV per GPa."]}, "run_times": {"this_property": ["r²SCAN+rVV10 relaxation in a fixed cell, 7 runs (26 atoms, 108 k-points): from 15 s (1 step) to 37 s (6 steps) on 16 vCPUs (AMD EPYC), summing to 3.5 min.", "r²SCAN+rVV10 single point with band energies, 3 runs (26 atoms, 30 k-points, bands at 45 k-points): 13 to 16 s each on 16 vCPUs (AMD EPYC), summing to 44 s.", "Together these used 68 vCPU-minutes."]}}